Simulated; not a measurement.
{"material": "Tl on InAlP₂(001)", "family": "semiconductors under one contact", "design": {"semiconductor": "InAlP2", "face": "(001)", "contact": "Tl"}, "name": "Tl on InAlP₂(001)", "semiconductor": "InAlP2", "semiconductor_face": "(001)", "contact": "Tl", "contact_structure": "hcp", "contact_space_group": "P6_3/mmc", "spin": "none, so any magnetic order is left out", "terminating_element": null, "segregated_element": null, "method": "Periodic cells of alternating semiconductor and contact, each with two interfaces and its own orientation of the contact, which takes the strain. The learned potential PET-MAD chose each cell's endings and arrangement. Our DFT code then relaxed all but the semiconductor's middle in r²SCAN (PAW, 480 eV). A barrier joins r²SCAN's Fermi level to the bulk's HSE06 band edges through the electrostatic potential in that middle, with spin–orbit coupling in the valence edge. It and the interface energy are means of the cell's two interfaces. The interface energy is against the bulk semiconductor and the strained contact, whose strain energy is the learned potential's, at the chemical potentials given, which are in the middle of any range that is left free, and against the pure element for any added atoms. That with no reservoir has each cell at the potentials that favour it least, of those that the two crystals allow with the difference between the two mixed elements held as given. A relaxation has settled once its forces are under 0.12 eV/Å and the next step promises under 0.03 eV, or once they are under 0.35 eV/Å and two steps have gained under 0.03 eV.", "check_against_measurements": {"summary": "The calculated electron barriers were compared with 84 published values, for cleanly laid metals and a few silicides on 16 semiconductors, and their difference between two semiconductors under one contact was 0.42 eV off (root mean square), or 0.38 eV without two partly finished cases. Diamond, SiC, GaN and ZnO were then set aside, as their barriers had been 0.6 to 1.2 eV off in separate checks of changing the contact, and on the other eleven it was 0.30 eV off, against 0.58 eV for predicting none, with barriers that were 0.16 eV too low on average, and nearly 0.4 eV on ZnS, ZnTe and CdTe. The difference between two contacts on one III–V crystal was worse than predicting none, and so was that between two nitrides or other such compounds on Si or Ge. On Ge, counting a later comparison, six of the seven contacts that were calculated under 0.35 eV measure 0.49 to 0.60. The ordered alloys, InAs, GaSb, AlSb, AlP, BP, BAs, BeTe, CdSe, the polar faces of CdS, compound contacts on any of these but Si and Ge, hole barriers, interface energies and the effect of changing the face are unchecked.", "properties": {"electron barrier": {"bar": "missed, with an error in a change of 0.42 eV, against a bar of 0.40 and 1.50 for predicting no change, once two partly finished cases are counted", "least_change_taken_as_resolved": "0.45 eV"}}, "failed": {"a barrier's change between two contacts on one III–V crystal": "an error in a change of 0.22 eV, against a bar of 0.40 and 0.17 for predicting no change", "a barrier's change between two nitrides or other such compounds on Si or Ge": "an error in a change of 0.36 eV, against a bar of 0.40 and 0.26 for predicting no change"}}, "notes": ["every interface is clean and at 0 K; the search lets the outer 3 to 4 Å of each crystal mix, which for a reactive metal can take up most or all of the contact, as that may be only 11 Å thick", "the search is short and can miss the lowest arrangement, and the barriers have no image lowering or band bending", "the k-mesh is shifted to leave out the zone's centre, so states at a band's very edge aren't sampled; a negative barrier means that the Fermi level lies in the band, and its size is rough", "VASP supplied the band edges' small steps from the k-mesh to the true extrema, and the spin–orbit shift", "the two mixed elements' chemical potentials differ as the energies of formation of InP and AlP do, or as nearly as the contact allows", "InAlP₂ is an ordered crystal, which stands for the alloy with equal parts"], "caution": "Some of these results are doubtful; see the notes after them.", "electron_barrier_eV": 1.4, "hole_barrier_eV": 0.83, "hse06_band_gap_eV": 2.23, "interface_energy_J_per_m2": 0.77, "interface_energy_with_no_reservoir_J_per_m2": 0.91, "values_are": "means over the cells", "cells_without_a_result": 0, "barrier_standard_error_eV": 0.08, "barrier_standard_error_is": "from the 0.14 eV by which such a contact's cells usually scatter", "chemical_potentials_against_the_elements_eV": {"In": -0.36, "Al": -1.1, "P": -0.36, "Tl": 0.0}, "cells": [{"contact_face": "(10-10)", "contact_strains_percent": [1.8, -3.7], "area_angstrom2": 96.6, "formula": "Al24In30P48Tl50", "electron_barrier_eV": 1.39, "hole_barrier_eV": 0.84, "interface_energy_J_per_m2": 0.78, "k_mesh": [6, 2, 1], "largest_force_eV_per_angstrom": 0.042, "relaxation_settled": true, "thickest_mixed_layer_angstrom": 0.0, "contact_atoms": 50, "contact_atoms_over_3.6_angstrom_from_the_semiconductors": 34, "structure_from_the_learned_potential": {"lattice_angstrom": [[4.012, 4.012, 0.0], [-12.035, 12.035, 0.0], [4.189, -0.327, 40.598]], "species": ["Tl", "Tl", "Tl", "Tl", "Tl", "Tl", "Tl", "Tl", "Tl", "Tl", "Tl", "Tl", "Tl", "Tl", "Tl", "In", "In", "In", "In", "In", "In", "P", "P", "P", "P", "P", "P", "Al", "Al", "Al", "Al", "Al", "Al", "P", "P", "P", "P", "P", "P", "In", "In", "In", "In", "In", "In", "P", "P", "P", "P", "P", "P", "Al", "Al", "Al", "Al", "Al", "Al", "P", "P", "P", "P", "P", "P", "In", "In", "In", "In", "In", "In", "P", "P", "P", "P", "P", "P", "Al", "Al", "Al", "Al", "Al", "Al", "P", "P", "P", "P", "P", "P", "In", "In", "In", "In", "In", "In", "P", "P", "P", "P", "P", "P", "Al", "Al", "Al", "Al", "Al", "Al", "P", "P", "P", "P", "P", "P", "In", "In", "In", "In", "In", "In", "Tl", "Tl", "Tl", "Tl", "Tl", "Tl", "Tl", "Tl", "Tl", "Tl", "Tl", "Tl", "Tl", "Tl", "Tl", "Tl", "Tl", "Tl", "Tl", "Tl", "Tl", "Tl", "Tl", "Tl", "Tl", "Tl", "Tl", "Tl", "Tl", "Tl", "Tl", "Tl", "Tl", "Tl", "Tl"], "cartesian_positions_angstrom": [[-2.495, 8.945, -15.189], [-7.419, 13.773, -15.202], [2.015, 4.035, -14.934], [-5.183, 11.345, -14.782], [-0.283, 6.508, -14.606], [0.55, 1.373, -13.02], [-6.627, 8.634, -12.922], [-3.966, 6.337, -13.178], [-8.842, 11.063, -12.994], [-1.728, 3.881, -12.712], [-3.6, 9.551, -12.265], [-8.174, 14.288, -12.223], [-1.038, 7.73, -11.585], [-5.815, 12.044, -11.521], [1.381, 4.325, -11.715], [-10.044, 13.567, -9.866], [-2.002, 5.495, -9.841], [-6.018, 6.545, -9.853], [-10.014, 10.614, -9.806], [-6.024, 9.515, -9.817], [-2.005, 2.486, -9.788], [-4.011, 6.02, -8.324], [-8.026, 14.048, -8.303], [-8.022, 10.034, -8.29], [-0.012, 6.023, -8.267], [0.014, 2.019, -8.292], [-4.006, 10.035, -8.294], [-7.986, 12.048, -6.999], [-3.975, 8.029, -7.007], [-0.036, 8.037, -6.994], [3.987, 4.012, -7.0], [0.036, 4.019, -6.98], [-4.044, 12.037, -6.992], [-6.016, 12.037, -5.671], [-10.023, 12.036, -5.717], [-2.008, 8.023, -5.673], [-6.011, 8.021, -5.719], [2.016, 4.012, -5.671], [-2.008, 4.012, -5.714], [-6.018, 10.03, -4.14], [-6.018, 14.041, -4.14], [-2.006, 6.018, -4.14], [-2.006, 10.03, -4.14], [-10.03, 14.041, -4.14], [2.006, 6.018, -4.14], [-4.012, 10.03, -2.588], [-8.024, 10.03, -2.588], [0.0, 6.018, -2.588], [-4.012, 6.018, -2.588], [-8.024, 14.041, -2.588], [0.0, 2.006, -2.588], [-4.012, 12.035, -1.294], [-8.024, 12.035, -1.294], [0.0, 8.024, -1.294], [-4.012, 8.024, -1.294], [0.0, 0.0, -1.294], [0.0, 4.012, -1.294], [-6.018, 12.035, 0.0], [-10.03, 12.035, 0.0], [-2.006, 8.024, 0.0], [-6.018, 8.024, 0.0], [2.006, 4.012, 0.0], [-2.006, 4.012, 0.0], [-6.018, 10.03, 1.552], [-6.018, 14.041, 1.552], [-2.006, 6.018, 1.552], [-2.006, 10.03, 1.552], [-10.03, 14.041, 1.552], [2.006, 6.018, 1.552], [-4.012, 10.03, 3.104], [-8.024, 10.03, 3.104], [0.0, 6.018, 3.104], [-4.012, 6.018, 3.104], [-8.024, 14.041, 3.104], [0.0, 2.006, 3.104], [-4.012, 12.035, 4.398], [-8.024, 12.035, 4.398], [0.0, 8.024, 4.398], [-4.012, 8.024, 4.398], [0.0, 0.0, 4.398], [0.0, 4.012, 4.398], [-6.016, 12.027, 5.689], [-10.029, 12.029, 5.69], [-2.006, 8.019, 5.69], [-6.018, 8.018, 5.692], [2.007, 4.004, 5.688], [-2.005, 4.005, 5.691], [1.987, 2.001, 7.251], [-1.99, 1.998, 7.25], [-10.009, 10.022, 7.25], [-2.029, 6.013, 7.251], [-6.042, 10.024, 7.254], [-5.998, 6.013, 7.254], [-8.021, 14.024, 8.767], [-0.003, 6.008, 8.768], [-4.013, 10.02, 8.77], [-0.001, 1.99, 8.833], [-4.011, 6.007, 8.844], [-8.027, 10.021, 8.843], [-8.017, 15.986, 10.102], [0.002, 4.041, 10.095], [-4.002, 8.059, 10.109], [-4.025, 11.982, 10.108], [-0.001, 7.967, 10.114], [-8.024, 12.069, 10.12], [2.008, 3.984, 11.374], [-6.021, 8.009, 11.394], [-10.033, 12.008, 11.428], [-1.998, 4.003, 11.416], [-2.002, 7.999, 11.412], [-6.024, 12.026, 11.415], [1.499, 1.985, 12.944], [-1.505, 1.983, 12.91], [-5.46, 6.016, 12.911], [-6.559, 10.0, 12.921], [-2.515, 5.985, 12.973], [-9.526, 10.013, 12.99], [-4.011, 10.038, 14.627], [-8.257, 14.836, 14.672], [0.317, 5.221, 14.774], [-1.643, 7.767, 15.316], [-6.414, 12.28, 15.417], [-0.102, 2.101, 15.849], [-2.552, 4.402, 16.192], [-7.317, 9.206, 16.036], [-9.641, 11.906, 16.255], [-4.876, 7.004, 16.093], [2.607, 3.478, 17.694], [-2.208, 8.307, 18.331], [-4.58, 10.627, 17.915], [-6.97, 13.359, 18.343], [0.153, 5.796, 18.036], [-7.931, 10.243, 19.267], [-10.468, 12.646, 19.5], [-0.874, 2.832, 19.252], [-3.22, 5.299, 19.418], [-5.643, 7.71, 19.346], [-5.37, 11.606, 21.094], [-7.847, 14.011, 21.372], [1.804, 4.215, 20.989], [-0.588, 6.693, 21.202], [-3.003, 9.16, 21.317], [-8.876, 11.054, 22.502], [0.628, 1.362, 22.704], [-1.643, 3.736, 22.379], [-4.052, 6.233, 22.63], [-6.464, 8.631, 22.384], [-6.27, 12.45, 24.352], [3.224, 2.698, 24.486], [1.012, 5.132, 24.202], [-1.401, 7.64, 24.408], [-3.884, 9.984, 24.358]]}, "structure_relaxed_in_r2scan": {"lattice_angstrom": [[4.012, 4.012, 0.0], [-12.035, 12.035, 0.0], [4.32, -0.858, 40.679]], "species": ["Tl", "Tl", "Tl", "Tl", "Tl", "Tl", "Tl", "Tl", "Tl", "Tl", "Tl", "Tl", "Tl", "Tl", "Tl", "In", "In", "In", "In", "In", "In", "P", "P", "P", "P", "P", "P", "Al", "Al", "Al", "Al", "Al", "Al", "P", "P", "P", "P", "P", "P", "In", "In", "In", "In", "In", "In", "P", "P", "P", "P", "P", "P", "Al", "Al", "Al", "Al", "Al", "Al", "P", "P", "P", "P", "P", "P", "In", "In", "In", "In", "In", "In", "P", "P", "P", "P", "P", "P", "Al", "Al", "Al", "Al", "Al", "Al", "P", "P", "P", "P", "P", "P", "In", "In", "In", "In", "In", "In", "P", "P", "P", "P", "P", "P", "Al", "Al", "Al", "Al", "Al", "Al", "P", "P", "P", "P", "P", "P", "In", "In", "In", "In", "In", "In", "Tl", "Tl", "Tl", "Tl", "Tl", "Tl", "Tl", "Tl", "Tl", "Tl", "Tl", "Tl", "Tl", "Tl", "Tl", "Tl", "Tl", "Tl", "Tl", "Tl", "Tl", "Tl", "Tl", "Tl", "Tl", "Tl", "Tl", "Tl", "Tl", "Tl", "Tl", "Tl", "Tl", "Tl", "Tl"], "cartesian_positions_angstrom": [[-2.366, 9.151, -15.199], [-7.176, 14.092, -15.151], [1.898, 4.184, -14.975], [-5.118, 11.521, -14.733], [-0.367, 6.603, -14.437], [0.477, 1.243, -13.084], [-6.518, 8.552, -12.811], [-3.825, 6.258, -13.276], [-8.686, 10.933, -13.068], [-1.693, 3.797, -12.605], [-3.474, 9.345, -12.289], [-8.323, 14.099, -12.313], [-0.888, 7.734, -11.385], [-5.753, 12.034, -11.557], [1.315, 4.22, -11.677], [-10.022, 13.531, -9.815], [-2.016, 5.442, -9.82], [-6.032, 6.572, -9.879], [-10.052, 10.567, -9.861], [-6.051, 9.603, -9.797], [-2.007, 2.343, -9.79], [-4.029, 6.018, -8.331], [-8.016, 14.035, -8.285], [-8.064, 10.028, -8.29], [-0.024, 6.007, -8.254], [0.016, 2.01, -8.286], [-4.002, 10.025, -8.303], [-7.993, 12.034, -6.987], [-3.984, 8.02, -7.005], [-0.054, 8.034, -6.997], [3.981, 3.999, -6.99], [0.026, 4.008, -6.969], [-4.053, 12.027, -6.997], [-6.02, 12.033, -5.672], [-10.032, 12.036, -5.709], [-2.018, 8.024, -5.675], [-6.021, 8.022, -5.72], [2.008, 4.012, -5.67], [-2.023, 4.012, -5.715], [-6.018, 10.03, -4.14], [-6.018, 14.041, -4.14], [-2.006, 6.018, -4.14], [-2.006, 10.03, -4.14], [-10.03, 14.041, -4.14], [2.006, 6.018, -4.14], [-4.012, 10.03, -2.588], [-8.024, 10.03, -2.588], [0.0, 6.018, -2.588], [-4.012, 6.018, -2.588], [-8.024, 14.041, -2.588], [0.0, 2.006, -2.588], [-4.012, 12.035, -1.294], [-8.024, 12.035, -1.294], [0.0, 8.024, -1.294], [-4.012, 8.024, -1.294], [0.0, 0.0, -1.294], [0.0, 4.012, -1.294], [-6.018, 12.035, 0.0], [-10.03, 12.035, 0.0], [-2.006, 8.024, 0.0], [-6.018, 8.024, 0.0], [2.006, 4.012, 0.0], [-2.006, 4.012, 0.0], [-6.018, 10.03, 1.552], [-6.018, 14.041, 1.552], [-2.006, 6.018, 1.552], [-2.006, 10.03, 1.552], [-10.03, 14.041, 1.552], [2.006, 6.018, 1.552], [-4.012, 10.03, 3.104], [-8.024, 10.03, 3.104], [0.0, 6.018, 3.104], [-4.012, 6.018, 3.104], [-8.024, 14.041, 3.104], [0.0, 2.006, 3.104], [-4.012, 12.035, 4.398], [-8.024, 12.035, 4.398], [0.0, 8.024, 4.398], [-4.012, 8.024, 4.398], [0.0, 0.0, 4.398], [0.0, 4.012, 4.398], [-6.019, 12.03, 5.694], [-10.031, 12.028, 5.697], [-2.007, 8.024, 5.692], [-6.019, 8.021, 5.695], [2.006, 4.005, 5.694], [-2.005, 4.007, 5.695], [1.983, 2.0, 7.248], [-1.986, 1.998, 7.246], [-10.011, 10.02, 7.25], [-2.031, 6.018, 7.242], [-6.05, 10.026, 7.248], [-6.005, 6.015, 7.249], [-8.027, 14.02, 8.768], [-0.003, 6.014, 8.76], [-4.024, 10.026, 8.762], [-0.002, 1.985, 8.836], [-4.015, 6.011, 8.827], [-8.031, 10.02, 8.843], [-8.016, 15.978, 10.101], [-0.005, 4.045, 10.078], [-4.017, 8.061, 10.087], [-4.027, 11.98, 10.105], [-0.011, 7.976, 10.093], [-8.028, 12.064, 10.115], [1.996, 3.982, 11.362], [-6.023, 7.99, 11.389], [-10.031, 11.999, 11.43], [-2.003, 4.016, 11.396], [-2.015, 8.025, 11.382], [-6.024, 12.044, 11.419], [1.466, 1.977, 12.923], [-1.626, 1.994, 12.901], [-5.499, 5.999, 12.944], [-6.476, 9.994, 12.9], [-2.54, 6.017, 12.908], [-9.508, 10.009, 13.012], [-4.023, 10.144, 14.674], [-8.278, 15.046, 14.499], [0.224, 5.21, 14.725], [-1.837, 7.66, 15.354], [-6.652, 12.453, 15.459], [-0.214, 2.204, 15.732], [-2.735, 4.373, 16.213], [-7.461, 9.363, 15.907], [-9.765, 12.129, 16.308], [-5.052, 7.201, 16.138], [2.527, 3.548, 17.516], [-2.076, 8.614, 18.227], [-4.562, 10.755, 17.851], [-6.953, 13.67, 18.321], [0.011, 5.749, 18.077], [-7.935, 10.549, 19.152], [-10.569, 12.923, 19.544], [-1.092, 2.846, 19.195], [-3.207, 5.625, 19.347], [-5.794, 7.992, 19.412], [-5.304, 11.651, 21.099], [-7.81, 13.994, 21.414], [1.798, 4.211, 21.01], [-0.523, 6.801, 21.254], [-2.958, 9.156, 21.239], [-8.722, 10.987, 22.539], [0.686, 1.225, 22.749], [-1.548, 3.696, 22.379], [-3.96, 6.158, 22.663], [-6.368, 8.563, 22.463], [-5.904, 12.225, 24.5], [3.286, 2.286, 24.619], [1.303, 4.82, 24.194], [-1.144, 7.336, 24.544], [-3.557, 9.646, 24.318]]}}, {"contact_face": "(10-10)", "contact_strains_percent": [1.5, -3.4], "area_angstrom2": 96.6, "formula": "Al24In28P48Tl50", "electron_barrier_eV": 1.38, "hole_barrier_eV": 0.85, "interface_energy_J_per_m2": 0.74, "k_mesh": [4, 4, 1], "largest_force_eV_per_angstrom": 0.046, "relaxation_settled": true, "thickest_mixed_layer_angstrom": 0.0, "contact_atoms": 50, "contact_atoms_over_3.6_angstrom_from_the_semiconductors": 30, "structure_from_the_learned_potential": {"lattice_angstrom": [[4.012, 8.024, 0.0], [-8.024, 8.024, 0.0], [0.53, 4.759, 40.072]], "species": ["Tl", "Tl", "Tl", "Tl", "Tl", "Tl", "Tl", "Tl", "Tl", "Tl", "Tl", "Tl", "Tl", "Tl", "Tl", "In", "In", "In", "In", "In", "P", "P", "P", "P", "P", "P", "Al", "Al", "Al", "Al", "Al", "Al", "P", "P", "P", "P", "P", "P", "In", "In", "In", "In", "In", "In", "P", "P", "P", "P", "P", "P", "Al", "Al", "Al", "Al", "Al", "Al", "P", "P", "P", "P", "P", "P", "In", "In", "In", "In", "In", "In", "P", "P", "P", "P", "P", "P", "Al", "Al", "Al", "Al", "Al", "Al", "P", "P", "P", "P", "P", "P", "In", "In", "In", "In", "In", "In", "P", "P", "P", "P", "P", "P", "Al", "Al", "Al", "Al", "Al", "Al", "P", "P", "P", "P", "P", "P", "In", "In", "In", "In", "In", "Tl", "Tl", "Tl", "Tl", "Tl", "Tl", "Tl", "Tl", "Tl", "Tl", "Tl", "Tl", "Tl", "Tl", "Tl", "Tl", "Tl", "Tl", "Tl", "Tl", "Tl", "Tl", "Tl", "Tl", "Tl", "Tl", "Tl", "Tl", "Tl", "Tl", "Tl", "Tl", "Tl", "Tl", "Tl"], "cartesian_positions_angstrom": [[-2.237, 6.454, -14.867], [-1.238, 12.813, -14.411], [1.306, 7.849, -15.515], [-4.375, 11.249, -14.416], [0.481, 1.401, -15.523], [-0.185, 5.694, -12.458], [-3.189, 4.237, -11.572], [-2.455, 12.24, -11.642], [3.252, 6.732, -12.919], [0.517, 9.021, -12.571], [-2.685, 8.942, -12.729], [-5.606, 11.928, -11.436], [-5.698, 7.847, -12.736], [-0.21, 2.27, -12.432], [-2.016, 6.776, -9.999], [-5.996, 9.454, -9.81], [1.996, 6.552, -9.831], [2.044, 9.527, -9.856], [-2.001, 9.853, -9.832], [-2.01, 14.52, -9.765], [-0.019, 6.047, -8.333], [-3.982, 6.024, -8.303], [0.018, 1.997, -8.304], [-4.036, 14.059, -8.274], [0.035, 10.026, -8.299], [-4.012, 10.009, -8.259], [-0.001, 4.041, -7.049], [-3.995, 4.027, -7.018], [-4.002, 7.999, -6.962], [0.005, 8.008, -6.984], [-8.031, 8.031, -6.962], [-4.022, 12.043, -7.0], [-1.998, 12.035, -5.712], [-6.016, 8.022, -5.678], [1.993, 4.014, -5.708], [1.999, 8.029, -5.674], [-1.993, 4.01, -5.709], [-1.992, 8.024, -5.677], [-2.006, 10.03, -4.14], [-6.018, 6.018, -4.14], [-6.018, 10.03, -4.14], [2.006, 6.018, -4.14], [2.006, 10.03, -4.14], [-2.006, 6.018, -4.14], [0.0, 10.03, -2.588], [-4.012, 6.018, -2.588], [-4.012, 10.03, -2.588], [-4.012, 14.041, -2.588], [0.0, 2.006, -2.588], [0.0, 6.018, -2.588], [0.0, 12.035, -1.294], [-4.012, 8.024, -1.294], [-4.012, 12.035, -1.294], [0.0, 0.0, -1.294], [0.0, 4.012, -1.294], [0.0, 8.024, -1.294], [-2.006, 12.035, 0.0], [-6.018, 8.024, 0.0], [2.006, 4.012, 0.0], [2.006, 8.024, 0.0], [-2.006, 4.012, 0.0], [-2.006, 8.024, 0.0], [-2.006, 10.03, 1.552], [-6.018, 6.018, 1.552], [-6.018, 10.03, 1.552], [2.006, 6.018, 1.552], [2.006, 10.03, 1.552], [-2.006, 6.018, 1.552], [0.0, 10.03, 3.104], [-4.012, 6.018, 3.104], [-4.012, 10.03, 3.104], [-4.012, 14.041, 3.104], [0.0, 2.006, 3.104], [0.0, 6.018, 3.104], [0.0, 12.035, 4.398], [-4.012, 8.024, 4.398], [-4.012, 12.035, 4.398], [0.0, 0.0, 4.398], [0.0, 4.012, 4.398], [0.0, 8.024, 4.398], [-2.006, 12.033, 5.69], [-6.017, 8.012, 5.692], [2.007, 3.994, 5.687], [2.009, 8.01, 5.692], [-2.007, 4.012, 5.694], [-2.008, 8.029, 5.692], [2.018, 5.998, 7.247], [-2.031, 6.022, 7.253], [-2.004, 14.034, 7.259], [-2.002, 1.999, 7.246], [-2.02, 10.032, 7.253], [-6.021, 10.018, 7.254], [-0.003, 6.002, 8.771], [-0.004, 10.066, 8.782], [0.002, 1.941, 8.803], [-4.006, 13.964, 8.816], [-4.024, 6.074, 8.833], [-4.021, 10.023, 8.822], [-0.005, 8.033, 10.037], [0.005, 3.979, 10.052], [-4.048, 4.054, 10.1], [-3.981, 15.958, 10.109], [-3.978, 11.984, 10.176], [-4.055, 8.07, 10.183], [-2.007, 4.007, 11.342], [1.994, 7.993, 11.332], [-1.976, 8.073, 11.395], [1.98, 3.944, 11.422], [-1.971, 12.021, 11.481], [-6.057, 7.943, 11.494], [-1.13, 10.034, 12.936], [-6.874, 9.943, 12.887], [-1.587, 6.008, 12.882], [1.448, 6.01, 12.867], [2.001, 10.006, 12.926], [-5.781, 5.954, 13.412], [-4.155, 11.538, 14.146], [-3.524, 8.191, 14.407], [3.361, 6.669, 15.098], [-3.06, 4.787, 15.398], [0.366, 3.925, 15.39], [-0.242, 7.187, 15.588], [-6.386, 8.877, 15.942], [-1.503, 10.392, 16.173], [1.855, 9.609, 15.928], [-2.05, 13.603, 17.003], [-5.018, 11.723, 17.505], [-3.084, 7.451, 17.646], [-3.422, 4.158, 18.806], [-5.9, 8.504, 19.177], [-0.193, 5.591, 18.52], [-2.748, 10.283, 19.404], [2.985, 7.015, 18.279], [-0.405, 2.36, 18.454], [0.191, 8.866, 18.996], [-3.623, 6.936, 20.938], [1.969, 3.599, 20.732], [-0.778, 8.517, 22.183], [-2.881, 13.392, 20.411], [2.442, 10.134, 21.456], [-0.942, 5.266, 21.666], [-3.798, 9.909, 22.559], [2.095, 6.848, 21.43], [-0.482, 11.787, 22.065], [-6.948, 8.22, 22.293], [-1.83, 7.932, 25.186], [-3.99, 13.078, 23.679], [1.472, 9.408, 24.639], [-0.811, 14.567, 24.139], [0.881, 2.994, 23.92]]}, "structure_relaxed_in_r2scan": {"lattice_angstrom": [[4.012, 8.024, 0.0], [-8.024, 8.024, 0.0], [0.549, 4.752, 39.896]], "species": ["Tl", "Tl", "Tl", "Tl", "Tl", "Tl", "Tl", "Tl", "Tl", "Tl", "Tl", "Tl", "Tl", "Tl", "Tl", "In", "In", "In", "In", "In", "P", "P", "P", "P", "P", "P", "Al", "Al", "Al", "Al", "Al", "Al", "P", "P", "P", "P", "P", "P", "In", "In", "In", "In", "In", "In", "P", "P", "P", "P", "P", "P", "Al", "Al", "Al", "Al", "Al", "Al", "P", "P", "P", "P", "P", "P", "In", "In", "In", "In", "In", "In", "P", "P", "P", "P", "P", "P", "Al", "Al", "Al", "Al", "Al", "Al", "P", "P", "P", "P", "P", "P", "In", "In", "In", "In", "In", "In", "P", "P", "P", "P", "P", "P", "Al", "Al", "Al", "Al", "Al", "Al", "P", "P", "P", "P", "P", "P", "In", "In", "In", "In", "In", "Tl", "Tl", "Tl", "Tl", "Tl", "Tl", "Tl", "Tl", "Tl", "Tl", "Tl", "Tl", "Tl", "Tl", "Tl", "Tl", "Tl", "Tl", "Tl", "Tl", "Tl", "Tl", "Tl", "Tl", "Tl", "Tl", "Tl", "Tl", "Tl", "Tl", "Tl", "Tl", "Tl", "Tl", "Tl"], "cartesian_positions_angstrom": [[-2.187, 6.386, -14.943], [-1.136, 12.833, -14.491], [1.218, 7.834, -15.406], [-4.285, 11.208, -14.35], [0.601, 1.421, -15.452], [-0.197, 5.506, -12.494], [-3.165, 4.124, -11.6], [-2.382, 12.25, -11.74], [3.314, 6.709, -13.008], [0.596, 8.75, -12.407], [-2.606, 8.854, -12.67], [-5.52, 11.991, -11.406], [-5.62, 7.743, -12.703], [-0.115, 2.142, -12.364], [-2.026, 6.702, -10.056], [-6.037, 9.46, -9.84], [1.962, 6.588, -9.831], [2.023, 9.577, -9.806], [-2.013, 9.871, -9.825], [-2.02, 14.466, -9.773], [-0.043, 6.051, -8.332], [-3.992, 6.049, -8.307], [0.01, 1.993, -8.282], [-4.056, 14.078, -8.284], [0.005, 10.044, -8.28], [-4.044, 10.021, -8.291], [-0.011, 4.048, -7.039], [-4.015, 4.049, -7.009], [-4.011, 8.014, -6.97], [-0.017, 8.009, -6.984], [-8.038, 8.033, -6.944], [-4.041, 12.052, -7.011], [-2.021, 12.039, -5.715], [-6.019, 8.026, -5.679], [1.986, 4.015, -5.707], [1.985, 8.028, -5.678], [-2.006, 4.015, -5.709], [-2.01, 8.028, -5.68], [-2.006, 10.03, -4.14], [-6.018, 6.018, -4.14], [-6.018, 10.03, -4.14], [2.006, 6.018, -4.14], [2.006, 10.03, -4.14], [-2.006, 6.018, -4.14], [0.0, 10.03, -2.588], [-4.012, 6.018, -2.588], [-4.012, 10.03, -2.588], [-4.012, 14.041, -2.588], [0.0, 2.006, -2.588], [0.0, 6.018, -2.588], [0.0, 12.035, -1.294], [-4.012, 8.024, -1.294], [-4.012, 12.035, -1.294], [0.0, 0.0, -1.294], [0.0, 4.012, -1.294], [0.0, 8.024, -1.294], [-2.006, 12.035, 0.0], [-6.018, 8.024, 0.0], [2.006, 4.012, 0.0], [2.006, 8.024, 0.0], [-2.006, 4.012, 0.0], [-2.006, 8.024, 0.0], [-2.006, 10.03, 1.552], [-6.018, 6.018, 1.552], [-6.018, 10.03, 1.552], [2.006, 6.018, 1.552], [2.006, 10.03, 1.552], [-2.006, 6.018, 1.552], [0.0, 10.03, 3.104], [-4.012, 6.018, 3.104], [-4.012, 10.03, 3.104], [-4.012, 14.041, 3.104], [0.0, 2.006, 3.104], [0.0, 6.018, 3.104], [0.0, 12.035, 4.398], [-4.012, 8.024, 4.398], [-4.012, 12.035, 4.398], [0.0, 0.0, 4.398], [0.0, 4.012, 4.398], [0.0, 8.024, 4.398], [-2.007, 12.04, 5.7], [-6.018, 8.02, 5.7], [2.005, 4.004, 5.697], [2.006, 8.018, 5.7], [-2.009, 4.018, 5.7], [-2.008, 8.029, 5.698], [2.011, 6.007, 7.252], [-2.028, 6.027, 7.256], [-2.006, 14.042, 7.265], [-2.009, 2.005, 7.248], [-2.017, 10.034, 7.255], [-6.02, 10.025, 7.258], [-0.008, 6.013, 8.79], [-0.007, 10.075, 8.798], [-0.005, 1.956, 8.806], [-4.013, 13.988, 8.822], [-4.022, 6.076, 8.837], [-4.019, 10.03, 8.825], [-0.015, 8.047, 10.053], [-0.008, 3.984, 10.059], [-4.046, 4.067, 10.112], [-3.991, 15.98, 10.116], [-3.981, 12.0, 10.16], [-4.054, 8.073, 10.178], [-2.011, 4.01, 11.371], [1.986, 8.011, 11.356], [-1.986, 8.08, 11.413], [1.98, 3.953, 11.409], [-1.98, 12.043, 11.485], [-6.063, 7.986, 11.499], [-1.257, 10.051, 12.986], [-6.814, 9.993, 12.935], [-1.557, 6.023, 12.886], [1.448, 6.004, 12.851], [2.038, 10.015, 12.969], [-5.907, 5.993, 13.379], [-4.235, 11.585, 14.249], [-3.596, 8.136, 14.496], [3.314, 6.81, 15.087], [-3.139, 4.726, 15.282], [0.39, 4.024, 15.462], [-0.322, 7.218, 15.63], [-6.456, 8.949, 15.981], [-1.525, 10.417, 16.122], [1.843, 9.635, 15.96], [-2.006, 13.614, 16.915], [-4.977, 11.693, 17.547], [-3.122, 7.382, 17.683], [-3.407, 4.086, 18.778], [-5.865, 8.5, 19.219], [-0.266, 5.606, 18.616], [-2.633, 10.22, 19.322], [3.048, 6.921, 18.23], [-0.38, 2.318, 18.422], [0.279, 8.799, 18.94], [-3.512, 6.838, 20.917], [1.993, 3.671, 20.66], [-0.738, 8.5, 22.161], [-2.781, 13.39, 20.336], [2.422, 10.159, 21.414], [-0.836, 5.244, 21.741], [-3.827, 9.87, 22.329], [2.13, 6.857, 21.316], [-0.466, 11.766, 21.972], [-7.038, 8.192, 22.249], [-1.744, 7.807, 25.14], [-3.957, 13.028, 23.503], [1.635, 9.394, 24.563], [-0.837, 14.579, 24.004], [0.966, 2.997, 23.765]]}}, {"contact_face": "(10-10)", "contact_strains_percent": [5.1, -6.7], "area_angstrom2": 96.6, "formula": "Al24In28P48Tl47", "electron_barrier_eV": 1.42, "hole_barrier_eV": 0.81, "interface_energy_J_per_m2": 0.77, "rough_electron_barriers_at_the_semiconductors_upper_and_lower_faces_from_the_field_in_its_middle_eV": [1.49, 1.36], "k_mesh": [4, 4, 1], "largest_force_eV_per_angstrom": 0.05, "relaxation_settled": true, "thickest_mixed_layer_angstrom": 0.0, "contact_atoms": 47, "contact_atoms_over_3.6_angstrom_from_the_semiconductors": 30, "structure_from_the_learned_potential": {"lattice_angstrom": [[4.012, 8.024, 0.0], [-8.024, 8.024, 0.0], [-6.543, 3.475, 39.3]], "species": ["Tl", "Tl", "Tl", "Tl", "Tl", "Tl", "Tl", "Tl", "Tl", "Tl", "Tl", "Tl", "Tl", "In", "In", "In", "In", "In", "In", "P", "P", "P", "P", "P", "P", "Al", "Al", "Al", "Al", "Al", "Al", "P", "P", "P", "P", "P", "P", "In", "In", "In", "In", "In", "In", "P", "P", "P", "P", "P", "P", "Al", "Al", "Al", "Al", "Al", "Al", "P", "P", "P", "P", "P", "P", "In", "In", "In", "In", "In", "In", "P", "P", "P", "P", "P", "P", "Al", "Al", "Al", "Al", "Al", "Al", "P", "P", "P", "P", "P", "P", "In", "In", "In", "In", "In", "In", "P", "P", "P", "P", "P", "P", "Al", "Al", "Al", "Al", "Al", "Al", "P", "P", "P", "P", "P", "P", "In", "In", "In", "In", "Tl", "Tl", "Tl", "Tl", "Tl", "Tl", "Tl", "Tl", "Tl", "Tl", "Tl", "Tl", "Tl", "Tl", "Tl", "Tl", "Tl", "Tl", "Tl", "Tl", "Tl", "Tl", "Tl", "Tl", "Tl", "Tl", "Tl", "Tl", "Tl", "Tl", "Tl", "Tl", "Tl", "Tl"], "cartesian_positions_angstrom": [[-1.057, 2.263, -15.314], [-3.432, 12.045, -15.501], [-2.505, 8.947, -14.502], [3.816, 6.974, -14.116], [-2.268, 5.44, -13.681], [-0.03, 3.211, -12.28], [-1.422, 12.82, -12.846], [0.499, 10.075, -12.62], [-4.595, 11.833, -12.274], [0.593, 6.628, -12.337], [-5.445, 7.954, -11.692], [-2.278, 8.073, -11.515], [3.365, 8.064, -11.123], [-2.023, 5.532, -9.932], [-6.012, 10.35, -9.818], [-2.001, 10.56, -9.924], [-2.005, 13.554, -9.816], [1.984, 5.451, -9.813], [-2.029, 2.586, -9.797], [-3.992, 6.011, -8.306], [-3.971, 10.051, -8.294], [-0.015, 2.035, -8.255], [-0.032, 6.002, -8.32], [-4.022, 14.034, -8.289], [-0.029, 10.057, -8.312], [0.0, 8.025, -7.052], [-3.993, 8.024, -7.028], [4.008, 8.029, -7.002], [-4.016, 4.025, -6.98], [-4.01, 12.034, -6.967], [-0.006, 4.044, -6.957], [-2.004, 12.038, -5.676], [-6.007, 8.025, -5.713], [2.01, 4.014, -5.68], [1.997, 8.022, -5.714], [-2.016, 4.011, -5.677], [-1.99, 8.022, -5.713], [-2.006, 10.03, -4.14], [-6.018, 6.018, -4.14], [-6.018, 10.03, -4.14], [2.006, 6.018, -4.14], [2.006, 10.03, -4.14], [-2.006, 6.018, -4.14], [0.0, 10.03, -2.588], [-4.012, 6.018, -2.588], [-4.012, 10.03, -2.588], [-4.012, 14.041, -2.588], [0.0, 2.006, -2.588], [0.0, 6.018, -2.588], [0.0, 12.035, -1.294], [-4.012, 8.024, -1.294], [-4.012, 12.035, -1.294], [0.0, 0.0, -1.294], [0.0, 4.012, -1.294], [0.0, 8.024, -1.294], [-2.006, 12.035, 0.0], [-6.018, 8.024, 0.0], [2.006, 4.012, 0.0], [2.006, 8.024, 0.0], [-2.006, 4.012, 0.0], [-2.006, 8.024, 0.0], [-2.006, 10.03, 1.552], [-6.018, 6.018, 1.552], [-6.018, 10.03, 1.552], [2.006, 6.018, 1.552], [2.006, 10.03, 1.552], [-2.006, 6.018, 1.552], [0.0, 10.03, 3.104], [-4.012, 6.018, 3.104], [-4.012, 10.03, 3.104], [-4.012, 14.041, 3.104], [0.0, 2.006, 3.104], [0.0, 6.018, 3.104], [0.0, 12.035, 4.398], [-4.012, 8.024, 4.398], [-4.012, 12.035, 4.398], [0.0, 0.0, 4.398], [0.0, 4.012, 4.398], [0.0, 8.024, 4.398], [-2.006, 12.03, 5.684], [-6.016, 8.022, 5.69], [2.002, 4.005, 5.691], [2.005, 8.02, 5.682], [-2.004, 4.004, 5.691], [-2.006, 8.009, 5.689], [-2.005, 10.024, 7.245], [-2.01, 14.035, 7.249], [-1.998, 1.996, 7.254], [-1.991, 6.008, 7.262], [1.986, 6.018, 7.248], [-6.046, 10.025, 7.263], [-4.011, 5.967, 8.792], [-4.019, 10.044, 8.783], [0.004, 9.972, 8.797], [-4.027, 14.066, 8.782], [0.006, 6.012, 8.828], [-0.016, 2.006, 8.837], [-3.991, 8.007, 10.039], [0.038, 11.96, 10.096], [-4.067, 12.074, 10.077], [0.063, 8.004, 10.171], [3.941, 8.01, 10.145], [0.002, 4.014, 10.152], [-2.027, 12.016, 11.321], [-2.016, 7.981, 11.386], [-6.005, 8.024, 11.329], [-2.006, 3.969, 11.437], [2.008, 4.053, 11.44], [2.012, 8.01, 11.509], [-5.656, 10.025, 12.93], [-2.505, 5.979, 12.93], [-5.569, 5.992, 12.823], [-2.52, 10.018, 12.827], [2.388, 10.048, 13.308], [1.824, 6.01, 13.364], [-0.392, 10.043, 14.884], [-0.504, 13.295, 15.617], [-0.789, 6.308, 15.368], [-3.429, 15.84, 14.561], [1.064, 3.072, 15.659], [-3.654, 12.322, 14.98], [-3.871, 8.54, 15.323], [1.915, 11.451, 16.756], [1.934, 8.106, 16.5], [-3.352, 6.462, 18.601], [-1.229, 8.998, 17.687], [-1.887, 12.114, 18.76], [-2.452, 15.471, 17.648], [-7.741, 10.194, 19.008], [-0.132, 5.618, 18.443], [-4.95, 13.346, 17.809], [-4.456, 10.134, 18.068], [-4.643, 8.907, 21.053], [-5.559, 12.222, 20.807], [-6.07, 15.808, 19.953], [1.0, 10.934, 19.895], [-0.061, 13.629, 21.76], [-2.399, 11.194, 22.022], [-3.12, 14.645, 20.831], [-4.091, 17.548, 22.336], [-0.804, 4.829, 21.553], [-1.238, 8.251, 20.761], [-5.919, 11.437, 23.946], [-6.593, 14.867, 23.17], [0.677, 10.156, 23.226], [-0.372, 12.859, 24.872], [-5.283, 8.162, 24.183]]}, "structure_relaxed_in_r2scan": {"lattice_angstrom": [[4.012, 8.024, 0.0], [-8.024, 8.024, 0.0], [-6.697, 3.578, 39.251]], "species": ["Tl", "Tl", "Tl", "Tl", "Tl", "Tl", "Tl", "Tl", "Tl", "Tl", "Tl", "Tl", "Tl", "In", "In", "In", "In", "In", "In", "P", "P", "P", "P", "P", "P", "Al", "Al", "Al", "Al", "Al", "Al", "P", "P", "P", "P", "P", "P", "In", "In", "In", "In", "In", "In", "P", "P", "P", "P", "P", "P", "Al", "Al", "Al", "Al", "Al", "Al", "P", "P", "P", "P", "P", "P", "In", "In", "In", "In", "In", "In", "P", "P", "P", "P", "P", "P", "Al", "Al", "Al", "Al", "Al", "Al", "P", "P", "P", "P", "P", "P", "In", "In", "In", "In", "In", "In", "P", "P", "P", "P", "P", "P", "Al", "Al", "Al", "Al", "Al", "Al", "P", "P", "P", "P", "P", "P", "In", "In", "In", "In", "Tl", "Tl", "Tl", "Tl", "Tl", "Tl", "Tl", "Tl", "Tl", "Tl", "Tl", "Tl", "Tl", "Tl", "Tl", "Tl", "Tl", "Tl", "Tl", "Tl", "Tl", "Tl", "Tl", "Tl", "Tl", "Tl", "Tl", "Tl", "Tl", "Tl", "Tl", "Tl", "Tl", "Tl"], "cartesian_positions_angstrom": [[-1.041, 2.195, -15.278], [-3.316, 11.898, -15.313], [-2.63, 8.792, -14.526], [3.837, 6.846, -14.171], [-2.192, 5.397, -13.716], [0.036, 3.203, -12.319], [-1.308, 13.003, -12.854], [0.456, 10.031, -12.624], [-4.425, 11.594, -12.17], [0.691, 6.543, -12.422], [-5.418, 8.054, -11.666], [-2.186, 7.996, -11.488], [3.396, 8.102, -11.194], [-2.003, 5.496, -9.874], [-6.068, 10.369, -9.757], [-2.019, 10.551, -9.932], [-2.001, 13.586, -9.821], [1.976, 5.477, -9.834], [-2.057, 2.572, -9.842], [-4.0, 6.009, -8.302], [-3.985, 10.055, -8.301], [-0.069, 2.038, -8.252], [-0.013, 6.005, -8.299], [-4.025, 14.038, -8.309], [-0.044, 10.065, -8.326], [-0.011, 8.033, -7.042], [-4.003, 8.026, -7.021], [3.996, 8.024, -6.998], [-4.03, 4.02, -6.976], [-4.021, 12.04, -6.97], [-0.02, 4.043, -6.947], [-2.018, 12.04, -5.68], [-6.018, 8.026, -5.716], [1.999, 4.014, -5.681], [1.987, 8.027, -5.71], [-2.028, 4.014, -5.675], [-2.002, 8.026, -5.71], [-2.006, 10.03, -4.14], [-6.018, 6.018, -4.14], [-6.018, 10.03, -4.14], [2.006, 6.018, -4.14], [2.006, 10.03, -4.14], [-2.006, 6.018, -4.14], [0.0, 10.03, -2.588], [-4.012, 6.018, -2.588], [-4.012, 10.03, -2.588], [-4.012, 14.041, -2.588], [0.0, 2.006, -2.588], [0.0, 6.018, -2.588], [0.0, 12.035, -1.294], [-4.012, 8.024, -1.294], [-4.012, 12.035, -1.294], [0.0, 0.0, -1.294], [0.0, 4.012, -1.294], [0.0, 8.024, -1.294], [-2.006, 12.035, 0.0], [-6.018, 8.024, 0.0], [2.006, 4.012, 0.0], [2.006, 8.024, 0.0], [-2.006, 4.012, 0.0], [-2.006, 8.024, 0.0], [-2.006, 10.03, 1.552], [-6.018, 6.018, 1.552], [-6.018, 10.03, 1.552], [2.006, 6.018, 1.552], [2.006, 10.03, 1.552], [-2.006, 6.018, 1.552], [0.0, 10.03, 3.104], [-4.012, 6.018, 3.104], [-4.012, 10.03, 3.104], [-4.012, 14.041, 3.104], [0.0, 2.006, 3.104], [0.0, 6.018, 3.104], [0.0, 12.035, 4.398], [-4.012, 8.024, 4.398], [-4.012, 12.035, 4.398], [0.0, 0.0, 4.398], [0.0, 4.012, 4.398], [0.0, 8.024, 4.398], [-2.006, 12.029, 5.692], [-6.02, 8.022, 5.697], [2.002, 4.009, 5.696], [2.005, 8.02, 5.691], [-2.005, 4.005, 5.699], [-2.007, 8.013, 5.697], [-2.011, 10.022, 7.246], [-2.009, 14.032, 7.244], [-2.0, 1.995, 7.253], [-1.996, 6.009, 7.259], [1.986, 6.017, 7.248], [-6.041, 10.027, 7.254], [-4.015, 5.972, 8.798], [-4.024, 10.033, 8.791], [-0.002, 9.977, 8.794], [-4.024, 14.061, 8.784], [0.001, 6.003, 8.829], [-0.011, 2.008, 8.828], [-4.011, 8.003, 10.049], [0.037, 11.963, 10.09], [-4.072, 12.065, 10.071], [0.046, 8.0, 10.145], [3.955, 8.019, 10.123], [-0.011, 4.008, 10.152], [-2.028, 11.999, 11.306], [-2.027, 7.952, 11.386], [-6.019, 8.017, 11.366], [-2.016, 3.968, 11.454], [2.0, 4.033, 11.442], [2.015, 8.02, 11.47], [-5.636, 10.028, 12.943], [-2.533, 5.968, 12.956], [-5.628, 5.957, 12.841], [-2.415, 9.994, 12.823], [2.129, 10.017, 13.307], [1.868, 6.026, 13.289], [-0.494, 10.166, 15.105], [-0.447, 13.416, 15.614], [-0.617, 6.357, 15.32], [-3.55, 15.822, 14.516], [1.152, 2.986, 15.724], [-3.597, 12.202, 14.896], [-3.829, 8.55, 15.293], [1.936, 11.494, 16.812], [1.958, 8.222, 16.637], [-3.315, 6.429, 18.658], [-1.171, 8.964, 17.864], [-1.822, 12.173, 18.741], [-2.404, 15.554, 17.643], [-7.62, 10.25, 19.02], [-0.083, 5.65, 18.419], [-4.89, 13.366, 17.638], [-4.28, 10.138, 18.031], [-4.655, 8.945, 20.967], [-5.419, 12.318, 20.691], [-6.081, 15.785, 19.973], [1.048, 10.916, 19.899], [0.034, 13.62, 21.776], [-2.392, 11.196, 21.952], [-3.091, 14.67, 20.796], [-4.155, 17.533, 22.32], [-0.688, 4.768, 21.549], [-1.218, 8.205, 20.949], [-5.992, 11.478, 23.817], [-6.677, 14.929, 23.132], [0.614, 10.192, 23.156], [-0.595, 12.872, 24.774], [-5.324, 8.147, 24.044]]}}], "notes_on_the_results": {"notes": ["the search could add or remove atoms at the chemical potentials given, as if from a reservoir, and the interface energy includes what that gained; had the two crystals been their only source, with pure elements left over or the alloy's proportions shifted, the same cells would give 0.91 J/m², or less if those elements reacted in turn", "in cells 2 and 3 the thin contact has sheared, changed its structure or lost its order, as most atoms in its middle have left its crystal's sites, and the interface energy includes what that gained", "along (001) this ordered alloy is a stack of pure planes, and the search tried only three of each face's four endings, so which parent compound's layer meets the contact, and a surplus of up to a plane, may come from that limit or from only a slight preference"]}, "run_times": ["structure search with the learned potential PET-MAD, 3 runs (147 to 152 atoms): 549 to 753 s each on 16 vCPUs (AMD EPYC).", "r²SCAN relaxation in our DFT code, 3 runs (147 to 152 atoms): 176 to 253 s each on 16 vCPUs (AMD EPYC, Intel Xeon).", "r²SCAN single point in our DFT code (152 atoms): 1,435 s on 16 vCPUs (AMD EPYC).", "r²SCAN single point in our DFT code (150 atoms): 154 s on 60 vCPUs (AMD EPYC).", "r²SCAN single point in our DFT code (147 atoms): 186 s on 16 vCPUs (AMD EPYC)."]}